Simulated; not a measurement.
{"formula": "Ba3Ag2Zn2P4", "space_group": "P-3m1", "property": "orbital make-up of the electronic states", "method": {"name": "r²SCAN+rVV10, with Löwdin's projections of the states", "program": "our DFT code", "known_error": "In our tests on 61 crystals, our DFT code and VASP agreed within 0.05 eV on a centre and 1 point on a share nine times in ten, but another choice of orbitals often changes a share by 10 to 60% of itself, and typically moves a centre by 0.1 eV, or by 0.3 for an early metal's d and 0.7 for a metal's p."}, "notes": ["Our DFT code projects the states on free atoms' orbitals, made orthogonal by Löwdin's method, and our own script averages over energy, so counts and shares are approximate.", "A shell's centre is the mean energy of the middle 80% of its filled states, over all its element's atoms, and its marks are the means around their 10% and 90% points. Its count includes its share of the bonds, so a formally empty shell has one too.", "In our tests against measurement (in arXiv:1505.05245 and arXiv:2007.11150), r²SCAN put the d states of Zn and Cd 1.6 to 3.2 eV too high.", "Energies are from the Fermi level, and states are counted down to −12 eV, or −17 for Ba 5p, Zn 3d and P 3p. A shell may have gaps between its marks, so its centre is a mean and needn't be a level. Weight in a distant band can pull a mark far out, and the centre too.", "Densities of states are of both spins, and are converged to about 5%, except beside narrow peaks and in dips. Those at the Fermi level are averaged over about 0.1 eV, so beside a steep edge they take in its tail.", "The rest of the states lies in shells that aren't named, such as most elements' outer s, or in no orbital, as between the atoms. Most metals' empty p shells aren't projected on, so their neighbours' counts and shares take in part of that weight.", "The empty d shell of Ba is projected on for the shares, and not for the counts.", "The d shell of Ba is wide enough to take in part of the neighbours' states, so its weight at the Fermi level can be too high.", "These states are calculated without spin–orbit coupling, which would split Ba 5p."], "caution": "The crystal's structure or ground state is in some doubt; see the notes after the results.", "values": {"filled_shells": {"Ba 5p": {"electrons_per_atom": 6.0, "centre_eV": -13.84, "lower_mark_eV": -14.2, "upper_mark_eV": -12.9}, "Ag 4d": {"electrons_per_atom": 9.8, "centre_eV": -5.42, "lower_mark_eV": -6.0, "upper_mark_eV": -4.1}, "Zn 3d": {"electrons_per_atom": 10.0, "centre_eV": -7.71, "lower_mark_eV": -7.9, "upper_mark_eV": -7.4}, "P 3p": {"electrons_per_atom": 4.7, "centre_eV": -2.81, "lower_mark_eV": -5.8, "upper_mark_eV": -1.4}}, "states_at_the_fermi_level_per_eV_per_atom": 0.03, "mean_states_per_eV_per_atom_in_ranges_from_the_fermi_level": {"−1.5 to 0 eV": 0.22, "−0.3 to 0 eV": 0.041, "0 to 0.3 eV": 0.052, "0 to 1.5 eV": 0.33}, "shares_at_the_fermi_level_percent": {"P 3p": 44, "Ba 5d": 13, "Ag 4d": 10, "the rest": 33}, "states_at_the_fermi_level_per_eV_per_atom_of_its_element": {"Ba 5d": 0.014, "Ag 4d": 0.016, "Zn 3d": 0.0, "P 3p": 0.036}}, "structure": {"cell": {"a": 4.35, "c": 16.264}, "sites": [["Ba", "1a", 0, 0, 0], ["Ba", "2c", 0, 0, 0.2795], ["Ag", "2d", "1/3", "2/3", 0.1402], ["Zn", "2d", "1/3", "2/3", 0.5554], ["P", "2d", "1/3", "2/3", 0.405], ["P", "2d", "1/3", "2/3", 0.8609]], "relaxed_in": "r²SCAN+rVV10", "starting_structure": "a calculated one from the Open Quantum Materials Database"}, "ground_state": {"method": "r²SCAN+rVV10", "program": "our DFT code", "energy_above_hull_meV_per_atom": 55, "magnetic_order": "none"}, "notes_on_the_results": {"notes": ["Within 1.5 eV of the Fermi level the density of states, per eV and atom and averaged over about 0.1 eV, is highest (1.05) at the lower end of that range. Within 1.5 eV of the Fermi level it is lowest (0.027) at −0.10 eV.", "The remaining notes are on the crystal's structure and ground state.", "The ground state's bands, in r²SCAN+rVV10, touch or overlap only slightly, and that functional can close a real gap."]}, "run_times": {"this_property": ["Our DFT code, r²SCAN+rVV10 single point with density of states, 2 runs (11 atoms, 300 k-points, 1,156-point k-mesh for the density of states): 22 s each on 16 vCPUs (AMD EPYC).", "Of these, the runs added for the analysis of the shells (methods run: r²SCAN+rVV10) used 5.9 vCPU-minutes.", "Of these, the runs added for the analysis of the Fermi level (methods run: r²SCAN+rVV10) used 5.9 vCPU-minutes.", "A calculation may also rest on runs that weren't added for it."]}}